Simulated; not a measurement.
{"formula": "Cu2HgI4", "space_group": "I-42m", "property": "second-order optical susceptibility", "method": {"name": "r²SCAN perturbation theory to third order, for the electrons at low frequency with the ions held, on the structure from r²SCAN+rVV10", "program": "The DFT code, with our own scripts for the figures over directions", "known_error": "In our tests on CdTe, ZnGeP₂, GaAs and ZnO, whose gaps in r²SCAN are under 1.5 eV, the largest entries were 1.2, 1.2, 1.35 and 3.2 times those measured with infrared light (ZnO's by Zu et al., arXiv:2304.14532), and a smaller entry was far rougher."}, "notes": ["The response has local fields but no excitons, and keeps r²SCAN's own gap, which is about 0.9 eV on its k-mesh, though a mesh can miss the band edges.", "d is half of χ⁽²⁾, in Voigt's notation with x, y and z along a, b and c. Symmetry, and Kleinman's at low frequency, gives the entries that aren't listed, and all change sign in the inverted crystal.", "A powder's d is Kurtz and Perry's root mean square over orientations, which ignores phase matching. The largest d is a size, without its sign.", "Copper's filled 3d levels lie too high in r²SCAN, which often makes the gap far too narrow, so the electrons' response may be several times too large.", "A direction in square brackets is a lattice vector's.", "The tests that give the known error had no compound of Hg.", "The values leave out spin–orbit coupling.", "The remaining notes are on the crystal's structure and ground state.", "r²SCAN binds monovalent Cu in halides too weakly against divalent Cu and the metal, by 0.3 to 0.5 eV for each Cu atom in our tests against measurement. So it makes the real CuCl, CuBr and CuI unstable, and halides with less Cu too stable.", "r²SCAN+rVV10 puts Cu's and Ag's filled d levels too high, so such a compound's gap is typically 1 to 2 eV too narrow, and can close.", "With spin–orbit coupling a gap in r²SCAN+rVV10 is usually too narrow, so it needn't be nearer the real one than the gap without."], "structure": {"cell": {"a": 6.03, "c": 12.348}, "sites": [["Cu", "4d", 0, 0.5, 0.25], ["Hg", "2a", 0, 0, 0], ["I", "8i", 0.2273, 0.2273, 0.3692]], "relaxed_in": "r²SCAN+rVV10", "starting_structure": "a measured one from the Crystallography Open Database"}, "values": {"powder_d_pm_per_V": 66.9, "largest_d_with_pump_and_harmonic_polarised_alike_pm_per_V": 91.5, "light_polarised_for_that_d": "along [221]", "d_pm_per_V": {"d14": -79.2}, "refractive_indices_for_light_polarised": {"across c": 2.532, "along c": 2.569}, "miller_ratio_pm_per_V": 0.408}, "measured": ["Measured on Cu2HgI4 (I-42m): refractive index 2.168 (film, at 1064 nm)."], "ground_state": {"method": "r²SCAN+rVV10", "program": "dft", "energy_above_hull_meV_per_atom": 5, "magnetic_order": "none"}, "notes_on_the_results": {"notes": ["Miller's ratio is the powder's d over the cube of the mean linear susceptibility. The run bounds its own numerical error at 0.02 pm/V in an entry of d."]}, "run_times": {"this_property": ["r²SCAN DFPT Raman tensors and χ⁽²⁾ with their ground state (7 atoms, 4×4×4 k-mesh, 8×8×8 k-mesh for the density and further k-points of its own for the field's response): 6.2 min on 16 vCPUs (AMD EPYC)."]}}